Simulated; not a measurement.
{"subject": "A step of wet etching: the W–O bond of WO₂(OH)–OWO₂OH, attacked in water by water, with 1 further water molecule", "context": "The cluster is a free molecule that stands for one site of WO₃, as on the metal in an oxidising bath, with no lattice to hold it. A metal starts with at most four neighbours here, fewer than it has in many solids, and so may react far more easily than its film. Its levels include its uptake of water, which is taken to be fast, so they aren't like for like with a nonmetal's. It can take up only the case's own few waters, which it shares with any second metal, so it may still have too few. The etchant is met in rinses and every aqueous bath. Clusters and etchants are crossed systematically, so this needn't be a workable etch, and one step's rate isn't a film's etch rate.", "cluster_smiles": "[O]=[W](=[O])([OH])[O:2][W:1](=[O])(=[O])[OH]", "etchant_smiles": "[OH2:3]", "numbered_atoms": "1 is the centre, 2 leaves it, and 3 or an atom like it attacks. Protons on N, O, S and halogens are free to move, so the names are of the starting forms.", "total_charge": 0, "method": {"search": "A learned potential (OrbMol-v2), with a correction for the solvent that we fitted to DFT, searched at random for the complexes, intermediates and saddles, with protons passing directly or by way of the other molecules. It kept only paths on which the named etchant breaks the named bond, though a water may bind the centre too, and which leave the cluster's other bonds whole. So an attack by another of the molecules, on another bond or on a capping group may be faster. It also left out structures with a further bridge to a metal, which can be much lower. Most of that search ran on a quicker network that we taught to copy the potential, which then refined the lowest. A second search tried more of the waters on each metal, and other ways of sharing them and their protons, at the minima and saddles of the likelier paths, and a third did so again at those that then seemed to decide the barrier. DFT converged those that seemed clearly lower, and ωB97M-V chose among them. B3LYP-D4 binds each of a metal's ligands about 10 kJ/mol more weakly than ωB97M-V. That, and its liking for H₃O⁺, were then allowed for in choosing those forms, the paths and the side wells. All structures are closed shells, so no path by way of radicals, or of the solid's own electrons and holes, was searched.", "structures_and_vibrations": "B3LYP-D4 in PySCF, in a C-PCM continuum of water with SMD's radii (but at least 2 Å for metals), then converged the lowest candidates, followed each saddle downhill to both its ends by relaxations in short steps, and gave the vibrations, by differences of its forces. Its basis is def2-SVP on H to F, and def2-TZVP on heavier atoms without the main groups' f functions, with diffuse functions on N, chalcogens and halogens. Every structure, vibration and energy here is from DFT or beyond. ", "energies": "Final energies are single points by PySCF, in the def2-TZVPD basis with density fitting, in SMD's continuum of water at 25 °C, with SMD18's radii for Br and I and at least 2 Å for each metal. Elements past Kr have def2's scalar-relativistic core potentials, and there is no other relativity, no spin–orbit coupling and no counterpoise correction. The second continuum is C-PCM, with 1.2 times the van der Waals radii (1.32 Å for H, and at least 2.4 Å for metals) and no surface tensions. The values in a vacuum are on the same structures. There most ions with two or more negative charges don't bind their last electrons, which only the basis holds in. CCSD(T) is a composite estimate of its basis limit in a vacuum, with ωB97M-V's solvation energy added: Hartree–Fock in quadruple zeta, MP2's correlation extrapolated from triple and quadruple zeta (both by PySCF), and Psi4's DLPNO-CCSD(T) less its local MP2 in triple zeta, with its normal cut-offs, but for a tight one on pairs and looser ones on triples. The bases are jun-cc-pV(n+d)Z for H, B to F and Al to Cl, cc-pwCVnZ for the d block, and aug-cc-pwCVnZ less its highest diffuse shell for the heavier p block, with core potentials from Cu on. The d block's outer cores and the heavier p block's d shells are correlated, and other cores are frozen. On 14 small reactions of ours, the local approximation was 0.014 eV (0.6% of their mean size) from canonical CCSD(T) on average, and at most 0.04 eV (3%), and bound every complex a little too weakly.", "charges_and_bond_orders": "Charges, Wiberg's bond orders (both in intrinsic atomic orbitals) and frontier levels are ωB97M-V's in SMD. Atoms are numbered by their lines in that point's own structure, and angles are in degrees.", "free_energies": "A free energy adds to each method's energy the zero-point and thermal terms of a rigid rotor and harmonic oscillator, with Grimme's free-rotor entropy for soft modes, at 1 mol/L. Each state is the lowest arrangement that was found for it, with no symmetry number or entropy of conformers, so values are for one bond. Changes of conformer and of hydrogen bonds, the moves of protons away from an intermediate's centre or within the reactants' and products' complexes, and a metal's uptake of water are all taken to be fast.", "barriers_and_rates": "The barrier is the largest rise in free energy along the path, from the separate reactants, their complex, or any intermediate that is reached before that rise's top. B3LYP-D4, with estimated thermal terms, judges which minima off the path are so reached. But where such a minimum seemed deep enough to raise the barrier, and its way in lay within about 30 kJ/mol of that top, ωB97M-V at 25 °C settles it for all methods. Every method's barrier is along the path that is lowest by ωB97M-V, which needn't be its own lowest. Rates are Eyring's, with no tunnelling or recrossing. The continuum is that of pure water at 25 °C at every temperature, which is a rough stand-in for a hot or concentrated bath, and its own entropy is counted in the energy. Bringing molecules together costs a gas's entropy here, so a barrier from the separate reactants probably grows too fast with temperature, by roughly 15 kJ/mol in 100 K, and these rates give no reliable activation energy."}, "known_errors": "These calculations missed their check against measurements, in every method. On 31 measured rates of molecules in water, ωB97M-V's barriers are 13 kJ/mol (17%) off on average, which is over a hundredfold in rate. It orders 49 of 53 clearly different pairs of molecules' rates rightly, but its differences are about as far off as the measured ones are large. Against 19 etch rates of Si, Ge and their compounds, each taken as one site's barrier, it's 27 kJ/mol (30%) off, and orders only 16 of 21 clear pairs rightly, so it doesn't predict selectivities. Its 22 activation energies are 30 kJ/mol (51%) too low on average. No molecule tested an oxidation, fluoride's attack on Si, or any bond of Si or Ge but Si–O, and nothing tested HfO₂, ZrO₂, a low-k film or any III–V compound but AlN. For metals, ωB97M-V's barriers are 15 kJ/mol (29%) too low on average for eight exchanges on dissolved Al and Ga. Against nine etch rates of metals' oxides they are 44 (54%) too low, and order only 8 of 14 clear pairs rightly. In our own tests, three new searches in place of the one, with an earlier and less thorough way of following them up, moved 102 barriers by 4 kJ/mol (6%) on average, 13 of them by over 10, and by at most 26. Converging and vibrating the structures again in a triple-zeta basis on every atom moved 21 smaller cases' barriers by 1.2 kJ/mol (1.4%) on average, and by at most 4. The forces leave out the grid's response. Adding it, on a finer grid, moved 34 structures' free energies by 0.3 kJ/mol on average (0.4% of a typical barrier), and by at most 3.", "separate_reactants": {"about": "The zero of every level is the cluster alone at 1 mol/L, and the etchant together with its waters at 27.7 mol/L, which is pure water's 55.3 shared among such clusters, each in the continuum. Its metal has taken up no more water there, so the other levels include any that it then binds.", "cluster": {"centre": "W6", "centre's_charge": 2.16, "centre's_neighbours": [{"atoms": "W6–O5", "group": "O(W), which leaves", "length_ang": 1.892, "bond_order": 0.8, "charge": -0.81, "hydrogen_bonds_accepted": 0}, {"atoms": "W6–O7", "group": "OH", "length_ang": 1.877, "bond_order": 0.91, "charge": -0.78, "hydrogen_bonds_accepted": 0, "angle_from_the_leaving_atom": 113}, {"atoms": "W6–O8", "group": "O", "length_ang": 1.726, "bond_order": 1.68, "charge": -0.71, "hydrogen_bonds_accepted": 0, "angle_from_the_leaving_atom": 110}, {"atoms": "W6–O9", "group": "O", "length_ang": 1.725, "bond_order": 1.69, "charge": -0.71, "hydrogen_bonds_accepted": 0, "angle_from_the_leaving_atom": 109}], "highest_filled_eV": -11.31, "lowest_empty_eV": 0.129, "imaginary_modes_counted_as_real_per_cm": ["20i"]}, "etchant_with_its_waters": {"molecules": "2 H₂O", "highest_filled_eV": -11.431}}, "mechanism": "hydrolysis, in which the metal's uptake of water isn't counted as a step of its own", "lowest_path_found": [{"point": "the reactants' complex", "molecules": "W₂H₆O₉", "free_energy_at_25_C_kJ_per_mol": {"ωB97M-V": -20.3, "PBE0-D3(BJ)": -12.3, "r²SCAN-D4": -24.7, "LC-ωPBE-D3(BJ)": -19.2, "ωB97M-V in C-PCM": -33.5}, "energy_without_thermal_terms_by_ωB97M-V_kJ_per_mol": -80.7, "centre": "W6", "centre's_charge": 2.14, "centre's_neighbours": [{"atoms": "W6–O5", "group": "O(W), which leaves", "length_ang": 1.843, "bond_order": 0.98, "charge": -0.81, "hydrogen_bonds_accepted": 0}, {"atoms": "W6–O7", "group": "O", "length_ang": 1.731, "bond_order": 1.65, "charge": -0.73, "hydrogen_bonds_accepted": 0, "angle_from_the_leaving_atom": 109}, {"atoms": "W6–O8", "group": "O", "length_ang": 1.743, "bond_order": 1.57, "charge": -0.76, "hydrogen_bonds_accepted": 1, "angle_from_the_leaving_atom": 107}, {"atoms": "W6–O9", "group": "OH", "length_ang": 1.885, "bond_order": 0.88, "charge": -0.79, "hydrogen_bonds_accepted": 0, "angle_from_the_leaving_atom": 112}]}, {"point": "saddle 1", "what": "Between the two ends of its descents, W6–O5 breaks.", "unstable_mode_per_cm": "67i", "that_mode_mostly_changes": ["O5–W6"], "free_energy_at_25_C_kJ_per_mol": {"ωB97M-V": 13.9, "PBE0-D3(BJ)": 19.9, "r²SCAN-D4": 8.0, "LC-ωPBE-D3(BJ)": 17.7, "ωB97M-V in C-PCM": -8.2}, "energy_without_thermal_terms_by_ωB97M-V_kJ_per_mol": -46.9, "centre": "W6", "centre's_charge": 2.13, "centre's_neighbours": [{"atoms": "W6–O5", "group": "O(W), which leaves", "length_ang": 2.684, "bond_order": 0.1, "charge": -0.75, "hydrogen_bonds_accepted": 0}, {"atoms": "W6–O7", "group": "OH", "length_ang": 1.877, "bond_order": 0.91, "charge": -0.79, "hydrogen_bonds_accepted": 0, "angle_from_the_leaving_atom": 81}, {"atoms": "W6–O8", "group": "O", "length_ang": 1.724, "bond_order": 1.72, "charge": -0.68, "hydrogen_bonds_accepted": 0, "angle_from_the_leaving_atom": 171}, {"atoms": "W6–O9", "group": "O", "length_ang": 1.744, "bond_order": 1.55, "charge": -0.75, "hydrogen_bonds_accepted": 1, "angle_from_the_leaving_atom": 79}, {"atoms": "W6–O11", "group": "OH", "length_ang": 1.899, "bond_order": 0.85, "charge": -0.8, "hydrogen_bonds_accepted": 0, "angle_from_the_leaving_atom": 70}]}, {"point": "the products' complex", "molecules": "2 WH₂O₄ + H₂O", "free_energy_at_25_C_kJ_per_mol": {"ωB97M-V": 13.4, "PBE0-D3(BJ)": 0.9, "r²SCAN-D4": -0.1, "LC-ωPBE-D3(BJ)": 11.6, "ωB97M-V in C-PCM": 9.5}, "energy_without_thermal_terms_by_ωB97M-V_kJ_per_mol": -38.2, "centre": "W6", "centre's_charge": 2.16, "centre's_neighbours": [{"atoms": "W6–O5", "group": "OH(W), which leaves", "length_ang": 4.748, "bond_order": 0, "charge": -0.79, "hydrogen_bonds_accepted": 0}, {"atoms": "W6–O7", "group": "OH", "length_ang": 1.861, "bond_order": 0.95, "charge": -0.79, "hydrogen_bonds_accepted": 0}, {"atoms": "W6–O8", "group": "O", "length_ang": 1.73, "bond_order": 1.68, "charge": -0.72, "hydrogen_bonds_accepted": 0}, {"atoms": "W6–O9", "group": "O", "length_ang": 1.748, "bond_order": 1.52, "charge": -0.75, "hydrogen_bonds_accepted": 1}, {"atoms": "W6–O11", "group": "OH", "length_ang": 1.867, "bond_order": 0.94, "charge": -0.79, "hydrogen_bonds_accepted": 0}]}], "barrier": {"at_25_C_kJ_per_mol": {"ωB97M-V": 34.2, "PBE0-D3(BJ)": 32.2, "r²SCAN-D4": 32.7, "LC-ωPBE-D3(BJ)": 36.9, "ωB97M-V in C-PCM": 42.9}, "range_over_the_methods_kJ_per_mol": 10.7, "that_range_as_percent_of_ωB97M-V's_barrier": 31, "by_ωB97M-V_it_runs": "from the reactants' complex to saddle 1", "its_parts_by_ωB97M-V_kJ_per_mol": {"energy_in_a_vacuum": -31.5, "the_continuum": 65.3, "zero_point_energy": -2.6, "thermal_enthalpy": -3.7, "minus_T_times_entropy": 6.6}, "the_same_rise_by_the_structures'_B3LYP-D4_kJ_per_mol": 36.7}, "rates": [{"celsius": 25, "barrier_by_ωB97M-V_kJ_per_mol": 34.2, "log10_of_the_rate_per_second_in_pure_water": {"ωB97M-V": 6.8, "PBE0-D3(BJ)": 7.2, "r²SCAN-D4": 7.1, "LC-ωPBE-D3(BJ)": 6.3, "ωB97M-V in C-PCM": 5.3}}, {"celsius": 80, "barrier_by_ωB97M-V_kJ_per_mol": 35.4, "log10_of_the_rate_per_second_in_pure_water": {"ωB97M-V": 7.6, "PBE0-D3(BJ)": 7.9, "r²SCAN-D4": 7.8, "LC-ωPBE-D3(BJ)": 7.2, "ωB97M-V in C-PCM": 6.4}}, {"celsius": 160, "barrier_by_ωB97M-V_kJ_per_mol": 37.5, "log10_of_the_rate_per_second_in_pure_water": {"ωB97M-V": 8.4, "PBE0-D3(BJ)": 7.7, "r²SCAN-D4": 8.6, "LC-ωPBE-D3(BJ)": 8.0, "ωB97M-V in C-PCM": 7.6}}], "net_reaction": {"about": "That bond's reaction with the neutral reagent, between separate molecules in the continuum with no explicit water, each at 1 mol/L but for water, which is pure. Against eight measured equilibria, ωB97M-V's net reactions are 28 kJ/mol (109%) too favourable for the four in which HF replaces a borate's OH, and 6 (47%) off on average for the rest.", "smiles": "O + [O]=[W](=[O])([OH])[O][W](=[O])(=[O])[OH] >> [O]=[W](=[O])([OH])[OH] + [O]=[W](=[O])([OH])[OH]", "free_energy_at_25_C_kJ_per_mol": {"ωB97M-V": 1.2, "PBE0-D3(BJ)": 3.6, "r²SCAN-D4": 1.2, "LC-ωPBE-D3(BJ)": 4.3, "CCSD(T)": 12.2, "ωB97M-V in C-PCM": -3.8}, "energy_without_thermal_terms_by_ωB97M-V_kJ_per_mol": 19.2}, "starts_in_the_search": 11527, "series": ["MO₂(OH)–OMO₂OH, in which what changes is the element M", "WO₂(OH)–OWO₂OH with each etchant"], "structures_ang": {"the separate cluster": ["O -0.228 2.588 -0.839", "W -0.956 1.049 -1.123", "O -0.570 0.574 -2.736", "O -2.811 1.260 -0.918", "O -0.239 -0.227 0.076", "W 1.154 -0.671 1.278", "O 2.332 -1.953 0.576", "O 2.083 0.738 1.639", "O 0.449 -1.233 2.748", "H -3.438 0.774 -1.482", "H 2.223 -2.899 0.780"], "the reactants' complex": ["O 0.764 0.460 -2.691", "W 0.389 -0.737 -1.496", "O 1.509 -2.022 -1.795", "O -1.169 -1.560 -2.269", "O 1.358 0.148 0.002", "W 1.204 0.844 1.702", "O 2.761 0.831 2.459", "O 0.139 -0.219 2.583", "O 0.438 2.566 1.700", "O -1.292 0.743 -0.764", "O -0.498 -1.872 0.328", "H -1.942 -0.998 -2.442", "H 0.990 3.363 1.784", "H -1.816 0.435 -0.006", "H -0.969 1.626 -0.515", "H -0.447 -1.455 1.215", "H -1.420 -2.152 0.207"], "saddle 1": ["O -2.024 -0.518 -0.381", "W -0.401 -1.235 -1.112", "O -0.711 -2.925 -0.983", "O 0.140 -1.222 -2.939", "O 0.882 -0.911 0.030", "W 0.881 0.961 1.952", "O -0.933 0.482 2.013", "O 1.049 2.006 3.313", "O 1.236 1.932 0.547", "O -0.213 1.052 -1.587", "O 2.211 -0.341 2.329", "H 0.444 -0.365 -3.286", "H -2.728 -1.154 -0.166", "H -1.043 1.546 -1.692", "H 0.297 1.507 -0.873", "H 2.343 -1.002 1.625", "H -1.429 0.186 1.212"], "the products' complex": ["O 1.903 0.772 1.567", "W 0.964 -0.795 1.953", "O -0.720 -0.415 2.224", "O 1.631 -1.481 3.394", "O 1.140 -2.056 0.594", "W -1.016 1.975 -0.692", "O -1.111 0.672 -2.018", "O -1.708 3.426 -1.330", "O 0.647 2.279 -0.249", "O 0.072 -1.697 -1.815", "O -1.986 1.483 0.825", "H 0.706 -1.938 -0.305", "H -0.634 -0.211 -1.949", "H -0.577 -2.390 -2.027", "H 0.775 -1.798 -2.480", "H -1.580 0.780 1.411", "H 1.495 1.395 0.898"]}, "run_times": ["search by a learned potential (OrbMol-v2) plus a model of solvation, 5 runs (6 to 17 atoms): 49 to 829 s each on 16 vCPUs (AMD EPYC).", "convergence of saddles, with the descents to their ends, by B3LYP-D4 in C-PCM water, in PySCF, 2 runs (17 atoms): 231 to 491 s each on 8 vCPUs (AMD EPYC).", "relaxation of the lowest candidates by B3LYP-D4 in C-PCM water, in PySCF, 3 runs (11 to 17 atoms): 273 to 675 s each on 8 vCPUs (AMD EPYC, Intel Xeon).", "vibrations by B3LYP-D4 in C-PCM water, in PySCF, 5 runs (11 to 17 atoms): 156 to 567 s each on 16 vCPUs (AMD EPYC).", "def2-TZVPD single points in PySCF, in four functionals in SMD water, and in ωB97M-V also in C-PCM and a vacuum, 8 runs (3 to 17 atoms): 18 to 1,156 s each on 4 vCPUs (AMD EPYC).", "search by a learned potential (OrbMol-v2) plus a model of solvation, 3 runs (3 to 7 atoms): 10 to 144 s each on 4 vCPUs (AMD EPYC).", "relaxation of the lowest candidates by B3LYP-D4 in C-PCM water, in PySCF, 3 runs (3 to 7 atoms): 16 to 78 s each on 4 vCPUs (AMD EPYC).", "vibrations by B3LYP-D4 in C-PCM water, in PySCF, 3 runs (3 to 7 atoms): 7 to 67 s each on 4 vCPUs (AMD EPYC)."]}